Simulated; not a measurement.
{"material": "amorphous Si₈₆Ca₈B₆ oxynitride with 79% N", "family": "silicate glasses and oxynitrides", "design": {"base": "Si", "second": "B", "second_percent": 6, "third": "Ca", "third_percent": 8, "fourth": null, "fourth_percent": 0, "nitrogen": 79}, "nominal_atomic_percent": {"B": 2.55, "Ca": 3.4, "N": 45.45, "O": 12.08, "Si": 36.52}, "method": "One cell of this glass, which learned potentials quenched from the melt and DFT then relaxed. One cell's values scatter about the glass's. Springs kept the hot anions from pairing. So fast a quench leaves more disorder than a real glass has, and the composition may really crystallise or unmix. VASP then calculated the cells in r²SCAN+rVV10 at one k-point, without spin. A cell counts as relaxed if no force is over 0.15 eV/Å. A learned potential proposes how the ions follow a strain or a field, and directions in which it slides are pinned. That can leave one cell's modulus a fifth too high. The moduli are Voigt's averages, an upper bound. Neighbours are counted within 1.32 times the cation's usual distance to its three nearest anions, and their means are over the cations. The mean bond length averages each kind of bond's median. The formation energy is from the elements' crystals and molecules, whose runs had their own cutoff and k-meshes, with no correction. The electrons' responses are plain r²SCAN's. The spectrum is of independent electrons on a finer mesh, with the empty bands raised by HSE06's shift. Tauc's line is fitted where α is 30,000 to 200,000 per cm, and no gap is given where it ends well below the cells' lowest transitions. The index is at 633 nm, from ε∞ in a finite field, with that spectrum's dispersion.", "check_against_measurements": {"summary": "Against measurements on dense films and bulk glasses of oxides and oxynitrides, this method's mean error, and its root-mean-square error in a change, were: density 1% low and 5% (45 cases); Young's modulus 18% low and 21% (29 cases); index 1% high and 3% (34 cases); dielectric constant κ 3% low and 37% (76 cases); Tauc gap 13% low and 23% (31 cases, and 1 with no value). Over amorphous materials of all sorts, they were 1% high and 2% for 50 bond lengths, and 1% high and 13% for 53 coordination numbers. No formation energy or thermal conductivity was compared.", "properties": {"density": {"bar": "met", "least_change_taken_as_resolved": "12%"}, "Young's modulus": {"bar": "missed, with an error in a change of 21% (23% among films), against a bar of 11% and 64% for predicting no change", "least_change_taken_as_resolved": "26%"}, "refractive index": {"bar": "missed, with an error in a change of 4.1% among films, against a bar of 3.5% and 19% for predicting no change", "least_change_taken_as_resolved": "7%"}, "dielectric constant κ": {"bar": "missed, with an error in a change of 37% (45% among films), against a bar of 15% and 90% for predicting no change", "least_change_taken_as_resolved": "45%"}, "Tauc gap": {"bar": "missed, with an error in a change of 23%, against a bar of 9% and 39% for predicting no change", "least_change_taken_as_resolved": "26%"}, "mean bond length": {"bar": "missed, with an error in a change of 2.7% among films, against a bar of 2% and 22% for predicting no change", "least_change_taken_as_resolved": "4%"}, "mean coordination number": {"bar": "missed, with an error in a change of 13% (15% among films), against a bar of 10% and 69% for predicting no change", "least_change_taken_as_resolved": "17%"}}}, "atoms_in_the_cell": {"B": 2, "Ca": 4, "N": 46, "O": 12, "Si": 37}, "density_g_per_cm3": 2.851, "youngs_modulus_gpa": 195.093, "mean_coordination": 4.093, "mean_bond_length_angstrom": 1.801, "formation_energy_ev_per_atom": -1.447, "static_dielectric_constant": 8.033, "refractive_index": 1.914, "tauc_gap_ev": 4.834, "bulk_modulus_gpa": 129.957, "shear_modulus_gpa": 78.05, "electronic_dielectric_constant": 3.569, "hse06_gap_between_levels_at_gamma_ev": 3.917, "failures": [], "structure_from_the_learned_potential": {"cubic_cell_side_angstrom": 10.631, "positions_angstrom": {"B": [[1.18, 6.382, 6.605], [9.468, 2.176, 7.225]], "Ca": [[6.853, 0.503, 6.409], [0.474, 2.278, 1.642], [3.444, 10.409, 1.908], [0.241, 4.62, 4.569]], "N": [[9.966, 9.91, 10.13], [6.171, 8.67, 10.616], [8.586, 3.081, 7.789], [7.822, 7.97, 2.166], [4.838, 3.322, 3.788], [4.581, 9.954, 7.456], [4.08, 5.904, 3.957], [6.562, 2.277, 1.678], [8.688, 0.112, 1.888], [9.122, 2.187, 0.016], [6.134, 9.089, 5.493], [2.339, 9.538, 6.115], [10.424, 9.791, 6.77], [4.325, 0.099, 10.3], [0.81, 7.047, 10.3], [9.329, 5.789, 3.402], [1.418, 1.167, 10.28], [2.057, 3.347, 8.496], [8.509, 7.65, 6.34], [6.053, 2.728, 6.481], [2.11, 3.566, 3.711], [6.28, 7.825, 8.077], [4.243, 4.57, 1.588], [2.467, 6.747, 1.758], [6.85, 6.583, 4.536], [10.313, 8.071, 2.104], [6.735, 4.944, 2.708], [10.27, 4.618, 9.454], [7.054, 5.273, 7.617], [7.205, 0.658, 10.193], [5.066, 7.293, 2.129], [2.055, 6.605, 5.427], [3.664, 1.522, 5.316], [8.103, 3.951, 5.14], [1.211, 7.451, 7.615], [5.982, 10.197, 1.973], [7.296, 3.752, 9.95], [9.119, 1.51, 5.939], [8.68, 9.162, 4.339], [3.817, 7.143, 9.989], [2.063, 9.274, 9.019], [2.979, 8.728, 3.654], [0.096, 1.703, 7.712], [2.756, 0.897, 7.906], [0.522, 5.149, 6.788], [3.814, 4.398, 6.361]], "O": [[9.748, 2.687, 3.441], [2.102, 1.123, 2.838], [4.755, 4.208, 8.95], [9.141, 6.02, 0.689], [8.881, 6.944, 8.897], [7.375, 1.346, 4.014], [4.357, 7.178, 6.474], [1.673, 9.323, 0.923], [6.143, 6.07, 10.118], [2.406, 5.59, 8.642], [1.056, 1.328, 5.174], [0.389, 8.229, 4.785]], "Si": [[5.74, 3.634, 2.352], [3.377, 0.241, 6.466], [3.569, 10.377, 8.881], [6.328, 8.49, 1.65], [6.277, 4.797, 9.105], [7.902, 5.241, 4.011], [3.877, 6.193, 0.85], [5.3, 8.501, 6.809], [7.355, 3.796, 6.724], [1.283, 9.123, 7.417], [7.408, 8.131, 5.044], [3.475, 7.339, 3.006], [8.964, 3.462, 9.431], [8.917, 0.375, 0.095], [0.916, 4.598, 8.293], [3.622, 5.975, 5.678], [3.517, 4.272, 3.201], [7.342, 2.294, 0.159], [9.927, 6.268, 9.94], [2.01, 8.337, 4.947], [2.271, 1.9, 4.223], [5.75, 6.184, 3.331], [0.963, 10.174, 10.264], [7.761, 6.921, 7.707], [4.699, 2.96, 5.522], [1.535, 1.758, 8.709], [8.631, 2.375, 4.517], [5.54, 7.505, 9.594], [5.871, 10.347, 0.078], [2.115, 7.314, 9.143], [9.027, 9.179, 2.621], [9.723, 8.674, 5.635], [9.122, 6.789, 2.107], [0.017, 0.774, 6.257], [7.136, 0.78, 2.482], [1.105, 7.8, 1.207], [3.411, 4.283, 8.065]]}}, "structure_relaxed_by_dft": {"cubic_cell_side_angstrom": 10.622, "positions_angstrom": {"B": [[1.181, 6.38, 6.583], [9.454, 2.195, 7.229]], "Ca": [[6.836, 0.496, 6.379], [0.464, 2.237, 1.656], [3.435, 10.41, 1.907], [0.227, 4.584, 4.579]], "N": [[9.96, 9.898, 10.093], [6.165, 8.659, 10.611], [8.574, 3.097, 7.79], [7.823, 7.974, 2.173], [4.84, 3.32, 3.786], [4.574, 9.943, 7.454], [4.079, 5.899, 3.954], [6.547, 2.261, 1.664], [8.684, 0.115, 1.882], [9.108, 2.181, 0.006], [6.116, 9.081, 5.48], [2.334, 9.536, 6.092], [10.415, 9.797, 6.783], [4.321, 0.103, 10.297], [0.81, 7.042, 10.293], [9.333, 5.783, 3.405], [1.43, 1.158, 10.273], [2.063, 3.347, 8.493], [8.504, 7.654, 6.34], [6.056, 2.715, 6.474], [2.111, 3.562, 3.718], [6.285, 7.825, 8.071], [4.246, 4.558, 1.587], [2.465, 6.719, 1.744], [6.851, 6.578, 4.527], [10.305, 8.068, 2.101], [6.734, 4.931, 2.701], [10.272, 4.612, 9.457], [7.041, 5.278, 7.618], [7.2, 0.649, 10.181], [5.061, 7.275, 2.113], [2.052, 6.605, 5.401], [3.659, 1.521, 5.307], [8.098, 3.947, 5.141], [1.223, 7.445, 7.6], [5.98, 10.184, 1.968], [7.289, 3.756, 9.948], [9.1, 1.507, 5.942], [8.669, 9.177, 4.345], [3.814, 7.136, 9.966], [2.065, 9.27, 9.007], [2.976, 8.72, 3.625], [0.102, 1.724, 7.705], [2.757, 0.903, 7.899], [0.532, 5.146, 6.777], [3.82, 4.4, 6.356]], "O": [[9.722, 2.66, 3.433], [2.083, 1.109, 2.843], [4.755, 4.192, 8.951], [9.123, 6.011, 0.697], [8.874, 6.928, 8.899], [7.354, 1.345, 4.01], [4.346, 7.169, 6.482], [1.678, 9.311, 0.919], [6.125, 6.069, 10.125], [2.402, 5.588, 8.631], [1.045, 1.344, 5.172], [0.384, 8.243, 4.794]], "Si": [[5.734, 3.625, 2.34], [3.372, 0.239, 6.459], [3.568, 10.374, 8.877], [6.324, 8.475, 1.655], [6.271, 4.798, 9.107], [7.902, 5.236, 4.003], [3.878, 6.167, 0.83], [5.297, 8.493, 6.807], [7.348, 3.798, 6.727], [1.286, 9.115, 7.401], [7.4, 8.128, 5.038], [3.464, 7.321, 2.99], [8.959, 3.467, 9.43], [8.911, 0.368, 0.083], [0.912, 4.587, 8.281], [3.613, 5.971, 5.671], [3.515, 4.265, 3.197], [7.333, 2.287, 0.145], [9.924, 6.259, 9.943], [2.009, 8.338, 4.922], [2.269, 1.899, 4.224], [5.748, 6.172, 3.324], [0.966, 10.159, 10.248], [7.759, 6.917, 7.706], [4.699, 2.959, 5.521], [1.536, 1.763, 8.705], [8.609, 2.37, 4.524], [5.535, 7.505, 9.581], [5.867, 10.334, 0.082], [2.109, 7.302, 9.129], [9.026, 9.182, 2.625], [9.708, 8.693, 5.644], [9.114, 6.785, 2.112], [0.012, 0.787, 6.262], [7.131, 0.779, 2.475], [1.109, 7.785, 1.211], [3.412, 4.28, 8.062]]}}, "run_times": ["melt and quench on the learned potential PET-MAD-S 1.6 (with VASP's single points, to correct its pressure), 6 runs (97 to 101 atoms): 5,978 to 6,416 s each on 4 vCPUs (AMD EPYC).", "r²SCAN+rVV10 relaxation in VASP, 6 runs (97 to 101 atoms): 273 to 536 s each on 16 vCPUs (AMD EPYC, Intel Xeon).", "r²SCAN response to a field in VASP, 4 runs (99 to 101 atoms): 487 to 1,328 s each on 16 vCPUs (AMD EPYC, Intel Xeon).", "r²SCAN+rVV10 force constants in VASP, 4 runs (99 to 101 atoms): 453 to 525 s each on 16 vCPUs (AMD EPYC, Intel Xeon).", "r²SCAN+rVV10 elastic constants in VASP, 6 runs (97 to 101 atoms): 469 to 1,109 s each on 16 vCPUs (AMD EPYC, Intel Xeon).", "HSE06 levels in VASP, 4 runs (99 to 101 atoms): 77 to 128 s each on 16 vCPUs (AMD EPYC, Intel Xeon).", "r²SCAN optical spectrum in VASP, 4 runs (99 to 101 atoms): 445 to 676 s each on 16 vCPUs (AMD EPYC, Intel Xeon)."]}